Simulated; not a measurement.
{"material": "amorphous B₀.₅Si₀.₅O₁.₀₇N₀.₄₆ on Ge", "family": "amorphous insulators on silicon, germanium and other cubic channels", "design": {"channel": "Ge", "host": "B", "guest": "Si", "share": 0.5, "nitrogen": 0.3}, "what": "one periodic stack of amorphous B₀.₅Si₀.₅O₁.₀₇N₀.₄₆ and Ge(001), with two interfaces", "formula": "B32Ge88N34O77Si32", "method": "A stack is periodic, with two abrupt interfaces on Ge(001), and has no native oxide, interlayer, hydrogen or fixed charge. The insulator has just enough extra anions to take the electrons of the faces' cut bonds. The insulator was melted and quenched between the faces by the learned potential PET-MAD, with every mass set to 25 u, under restraints that keep the channel whole, its back bonds free of anions, the anions apart and the film unpolarised. Then r²SCAN relaxed it for up to about eight steps at one k-point, with the channel's inner planes held, and lined up the two sides by the potentials at their atoms. The insulator's edges are medians over 6 cells of the glass alone, which PET-MAD quenched and r²SCAN relaxed. They are from PBE0 with 1/ε∞ of exact exchange, in one snapshot of PET-MAD's zero-point and 300 K vibrations. The channel's edges are HSE06's at r²SCAN's lattice, with the valence edge raised as spin–orbit coupling raises r²SCAN's. The code is our DFT code, but for the channel's lattice and spin–orbit shift and the glass's ε∞, which are VASP's.", "check_against_measurements": {"summary": "This method failed its check, against internal photoemission from one group on 12 channels and photoemission from seven groups on silicon. Between channels, a change in the insulator's conduction edge over the channel's valence edge was 0.68 eV off (root mean square), where 0.5 was allowed and predicting no change gives 0.70. A change of insulator was 0.69 eV off for electrons, against 0.64, and 0.87 for holes, against 0.92. Without silica, both were about twice as far off as predicting no change. Against internal photoemission, the conduction edges of insulators other than silica lay 0.5 eV too low on silicon, on average, and 0.5 eV too high on germanium. Barriers for holes were 0.7 eV too high on average, and Al₂O₃'s and HfO₂'s on silicon 0.9 to 2.3 eV too high. Nine of the alloy channels weren't compared, SiGe among them. The channel's gap, which the barrier for electrons subtracts, is unchecked, as are the density, the permittivity and the bonds.", "properties": {}}, "caveats": ["The potential feels no long-range field, and it sets where the ions near the interface end up, and so the interface's dipole. Melting eight pairs again in r²SCAN moved their mean barriers by up to 0.7 eV, and the standard errors leave that out.", "A stack has a gap if r²SCAN gives it over 0.3 eV at its one k-point. The others are averaged in, and the mean is unsound if they are the majority.", "By our own rule, a cell is partly crystallised if its cations' strongest Bragg peak is over half a perfect crystal's. Glassy ones have 0.15 to 0.4 of it, and some lie between.", "The hybrid's gaps of these glasses can miss those of real films by about 2 eV either way. Silica's is 9.9 eV against a measured 8.9 (Afanas'ev and Stesmans, 2000)."], "this_stack": {"electron_barrier_ev": null, "hole_barrier_ev": null, "r2scan_gap_at_one_k_point_ev": 0.219}, "mean_of_all_stacks": {"electron_barrier_ev": null, "hole_barrier_ev": null, "percent_with_a_gap": 0.0}, "partly_crystallised": false, "strongest_bragg_peak_of_the_cations": 0.205, "mean_atom_of_the_channel_faces": {"bonds_to_insulator_anions": 1.812, "bonds_to_insulator_cations": 0.0, "bonds_along_the_face": 0.125, "share_with_under_four_bonds": 0.125}, "largest_force_left_ev_angstrom": 0.051, "quench_ps": 13.8, "structure_from_learned_potential": {"lattice_angstrom": [[11.361, 0.0, 0.0], [0.0, 11.361, 0.0], [0.0, 0.0, 33.953]], "sites_fractional": [["Ge", 0.9726, 0.9487, 0.4352], ["Ge", 0.3159, 0.2987, 0.4118], ["Ge", 0.0147, 0.4727, 0.4232], ["Ge", 0.2455, 0.7671, 0.4152], ["Ge", 0.476, 0.9665, 0.4363], ["Ge", 0.8033, 0.2779, 0.4017], ["Ge", 0.472, 0.4636, 0.414], ["Ge", 0.7637, 0.7519, 0.4272], ["Ge", 0.1375, 0.3669, 0.3752], ["Ge", 0.3942, 0.1148, 0.3813], ["Ge", 0.1112, 0.8909, 0.3758], ["Ge", 0.3704, 0.6241, 0.3773], ["Ge", 0.6306, 0.3757, 0.374], ["Ge", 0.8929, 0.0997, 0.3746], ["Ge", 0.618, 0.8682, 0.3834], ["Ge", 0.8886, 0.6229, 0.383], ["Ge", 0.0018, 0.2479, 0.3344], ["Ge", 0.2519, 0.008, 0.3365], ["Ge", 0.0002, 0.7498, 0.3361], ["Ge", 0.2488, 0.5024, 0.334], ["Ge", 0.5026, 0.2456, 0.3348], ["Ge", 0.7413, 0.9921, 0.3364], ["Ge", 0.5013, 0.7491, 0.3367], ["Ge", 0.7598, 0.5079, 0.3362], ["Ge", 0.125, 0.125, 0.2928], ["Ge", 0.375, 0.375, 0.2928], ["Ge", 0.125, 0.625, 0.2928], ["Ge", 0.375, 0.875, 0.2928], ["Ge", 0.625, 0.125, 0.2928], ["Ge", 0.875, 0.375, 0.2928], ["Ge", 0.625, 0.625, 0.2928], ["Ge", 0.875, 0.875, 0.2928], ["Ge", 0.0, 0.0, 0.251], ["Ge", 0.25, 0.25, 0.251], ["Ge", 0.0, 0.5, 0.251], ["Ge", 0.25, 0.75, 0.251], ["Ge", 0.5, 0.0, 0.251], ["Ge", 0.75, 0.25, 0.251], ["Ge", 0.5, 0.5, 0.251], ["Ge", 0.75, 0.75, 0.251], ["Ge", 0.125, 0.375, 0.2091], ["Ge", 0.375, 0.125, 0.2091], ["Ge", 0.125, 0.875, 0.2091], ["Ge", 0.375, 0.625, 0.2091], ["Ge", 0.625, 0.375, 0.2091], ["Ge", 0.875, 0.125, 0.2091], ["Ge", 0.625, 0.875, 0.2091], ["Ge", 0.875, 0.625, 0.2091], ["Ge", 0.0, 0.25, 0.1673], ["Ge", 0.25, 0.0, 0.1673], ["Ge", 0.0, 0.75, 0.1673], ["Ge", 0.25, 0.5, 0.1673], ["Ge", 0.5, 0.25, 0.1673], ["Ge", 0.75, 0.0, 0.1673], ["Ge", 0.5, 0.75, 0.1673], ["Ge", 0.75, 0.5, 0.1673], ["Ge", 0.125, 0.125, 0.1255], ["Ge", 0.375, 0.375, 0.1255], ["Ge", 0.125, 0.625, 0.1255], ["Ge", 0.375, 0.875, 0.1255], ["Ge", 0.625, 0.125, 0.1255], ["Ge", 0.875, 0.375, 0.1255], ["Ge", 0.625, 0.625, 0.1255], ["Ge", 0.875, 0.875, 0.1255], ["Ge", 0.0013, 0.9942, 0.0828], ["Ge", 0.2399, 0.262, 0.089], ["Ge", 0.9949, 0.5034, 0.0826], ["Ge", 0.2508, 0.7485, 0.0859], ["Ge", 0.5025, 0.004, 0.0841], ["Ge", 0.7528, 0.2478, 0.0771], ["Ge", 0.5116, 0.4987, 0.0807], ["Ge", 0.7498, 0.7536, 0.0809], ["Ge", 0.1229, 0.3743, 0.0441], ["Ge", 0.3726, 0.1467, 0.0528], ["Ge", 0.1309, 0.8686, 0.0429], ["Ge", 0.3836, 0.6377, 0.0446], ["Ge", 0.6274, 0.3778, 0.0304], ["Ge", 0.889, 0.1127, 0.036], ["Ge", 0.621, 0.8808, 0.0387], ["Ge", 0.8871, 0.6379, 0.0378], ["Ge", 0.0512, 0.2155, 0.9999], ["Ge", 0.2518, 0.0205, 0.0147], ["Ge", 0.0573, 0.7191, 0.9953], ["Ge", 0.2638, 0.4977, 0.0098], ["Ge", 0.453, 0.2669, 0.0], ["Ge", 0.7601, 0.9834, 0.9932], ["Ge", 0.4459, 0.8088, 0.0024], ["Ge", 0.77, 0.5224, 0.9897], ["N", 0.7504, 0.3616, 0.7118], ["O", 0.5586, 0.2634, 0.8584], ["N", 0.1825, 0.4271, 0.8008], ["O", 0.6535, 0.4974, 0.7574], ["Si", 0.8925, 0.3923, 0.7238], ["N", 0.8109, 0.3613, 0.6367], ["N", 0.4981, 0.142, 0.9646], ["N", 0.8193, 0.5771, 0.6422], ["Si", 0.9683, 0.1759, 0.4906], ["O", 0.0992, 0.9242, 0.4658], ["O", 0.64, 0.1036, 0.8064], ["N", 0.6037, 0.5598, 0.5364], ["B", 0.1229, 0.5237, 0.7791], ["O", 0.6313, 0.0719, 0.8889], ["N", 0.2897, 0.703, 0.7021], ["Si", 0.9565, 0.8766, 0.85], ["O", 0.0278, 0.5319, 0.6322], ["B", 0.4475, 0.8634, 0.5442], ["O", 0.4553, 0.7512, 0.9536], ["B", 0.2315, 0.8645, 0.7896], ["O", 0.8895, 0.4745, 0.9595], ["N", 0.8594, 0.8527, 0.45], ["O", 0.284, 0.2983, 0.463], ["B", 0.3976, 0.6679, 0.6124], ["B", 0.6947, 0.5764, 0.7827], ["O", 0.1375, 0.5809, 0.8592], ["N", 0.1993, 0.694, 0.5914], ["Si", 0.478, 0.9931, 0.7104], ["N", 0.81, 0.8508, 0.9572], ["B", 0.6194, 0.1666, 0.951], ["O", 0.3861, 0.5498, 0.6145], ["Si", 0.259, 0.5566, 0.711], ["Si", 0.0731, 0.1321, 0.846], ["B", 0.1234, 0.8183, 0.4823], ["O", 0.2095, 0.9168, 0.6772], ["B", 0.9189, 0.5421, 0.7898], ["O", 0.1069, 0.4824, 0.9276], ["Si", 0.3175, 0.4515, 0.6394], ["Si", 0.6618, 0.3167, 0.8882], ["O", 0.959, 0.6798, 0.5836], ["N", 0.407, 0.3679, 0.6685], ["O", 0.4907, 0.8252, 0.8134], ["O", 0.7018, 0.9328, 0.7711], ["B", 0.1682, 0.604, 0.4797], ["B", 0.4468, 0.83, 0.9231], ["N", 0.8853, 0.374, 0.4365], ["Si", 0.2514, 0.28, 0.5678], ["O", 0.1214, 0.2246, 0.5739], ["N", 0.0269, 0.9968, 0.8272], ["O", 0.3508, 0.7922, 0.5394], ["N", 0.1721, 0.6123, 0.9803], ["B", 0.2313, 0.2555, 0.8741], ["Si", 0.7529, 0.7105, 0.8274], ["O", 0.1523, 0.5536, 0.7421], ["O", 0.9469, 0.4952, 0.6954], ["Si", 0.0674, 0.6601, 0.6146], ["O", 0.35, 0.0571, 0.7118], ["B", 0.8327, 0.3461, 0.5955], ["N", 0.6089, 0.0947, 0.5955], ["O", 0.6604, 0.2035, 0.6661], ["N", 0.4372, 0.9874, 0.5536], ["N", 0.4944, 0.9481, 0.9287], ["O", 0.3535, 0.3846, 0.9832], ["O", 0.2349, 0.3756, 0.5324], ["O", 0.0053, 0.0859, 0.525], ["O", 0.1349, 0.2971, 0.746], ["Si", 0.6391, 0.5427, 0.4861], ["O", 0.2602, 0.3666, 0.8735], ["O", 0.2205, 0.6081, 0.5163], ["O", 0.5139, 0.5911, 0.9007], ["O", 0.3725, 0.4831, 0.7265], ["Si", 0.2105, 0.0371, 0.7032], ["O", 0.0159, 0.2793, 0.9543], ["O", 0.6381, 0.4837, 0.6153], ["B", 0.5203, 0.7267, 0.7922], ["O", 0.8471, 0.2576, 0.4961], ["O", 0.7143, 0.0991, 0.9615], ["O", 0.4348, 0.1707, 0.6376], ["O", 0.209, 0.0142, 0.5635], ["N", 0.8321, 0.2202, 0.5806], ["B", 0.386, 0.2771, 0.6398], ["O", 0.0715, 0.2719, 0.4872], ["B", 0.932, 0.53, 0.6578], ["B", 0.5514, 0.0552, 0.5594], ["O", 0.3604, 0.8572, 0.4352], ["Si", 0.401, 0.882, 0.8452], ["Si", 0.039, 0.9687, 0.7759], ["O", 0.7784, 0.2611, 0.8689], ["O", 0.539, 0.355, 0.725], ["O", 0.698, 0.6581, 0.4656], ["O", 0.2845, 0.5922, 0.9197], ["B", 0.325, 0.0552, 0.5575], ["Si", 0.2203, 0.7799, 0.6642], ["Si", 0.8365, 0.6067, 0.5919], ["Si", 0.0679, 0.1955, 0.7185], ["N", 0.71, 0.6372, 0.9492], ["O", 0.5434, 0.0483, 0.7485], ["O", 0.4746, 0.8506, 0.7114], ["B", 0.6286, 0.0265, 0.775], ["N", 0.1991, 0.1465, 0.8724], ["Si", 0.5718, 0.1227, 0.847], ["O", 0.9611, 0.1748, 0.8715], ["Si", 0.7978, 0.2522, 0.6737], ["O", 0.6239, 0.1028, 0.5299], ["N", 0.4631, 0.0155, 0.8572], ["N", 0.0309, 0.5941, 0.7988], ["Si", 0.9883, 0.4051, 0.9343], ["N", 0.8095, 0.5889, 0.8023], ["B", 0.1849, 0.5656, 0.9404], ["O", 0.1581, 0.157, 0.6819], ["B", 0.9255, 0.8488, 0.9331], ["B", 0.7456, 0.4742, 0.636], ["B", 0.7542, 0.7466, 0.9539], ["O", 0.9402, 0.3762, 0.8904], ["O", 0.734, 0.699, 0.5777], ["N", 0.9347, 0.2549, 0.7078], ["O", 0.1242, 0.8101, 0.5226], ["B", 0.8931, 0.137, 0.61], ["O", 0.6273, 0.3182, 0.5582], ["O", 0.2667, 0.881, 0.8277], ["N", 0.6318, 0.678, 0.7986], ["N", 0.1561, 0.7155, 0.4582], ["O", 0.6405, 0.2749, 0.9334], ["O", 0.7221, 0.6849, 0.874], ["O", 0.7312, 0.4297, 0.4852], ["O", 0.1174, 0.8477, 0.7784], ["B", 0.4412, 0.3988, 0.7076], ["O", 0.864, 0.1397, 0.6482], ["O", 0.9255, 0.9003, 0.8969], ["O", 0.685, 0.457, 0.8911], ["O", 0.5578, 0.8114, 0.5379], ["N", 0.1024, 0.0564, 0.7409], ["O", 0.9031, 0.9421, 0.7632], ["Si", 0.2321, 0.4813, 0.8447], ["B", 0.8212, 0.357, 0.4746], ["B", 0.1372, 0.3119, 0.786], ["O", 0.0263, 0.751, 0.8514], ["B", 0.4548, 0.02, 0.9618], ["N", 0.1256, 0.4906, 0.466], ["O", 0.4452, 0.6828, 0.764], ["B", 0.0615, 0.6453, 0.8366], ["O", 0.3515, 0.5641, 0.8473], ["Si", 0.3834, 0.6352, 0.8884], ["Si", 0.1803, 0.3613, 0.4884], ["N", 0.3998, 0.7889, 0.886], ["N", 0.3029, 0.33, 0.611], ["O", 0.1605, 0.1126, 0.984], ["O", 0.5032, 0.7083, 0.5994], ["O", 0.0853, 0.7406, 0.654], ["O", 0.9226, 0.4381, 0.768], ["N", 0.8273, 0.8435, 0.8232], ["Si", 0.6643, 0.4529, 0.5676], ["Si", 0.6544, 0.591, 0.9024], ["N", 0.8185, 0.4597, 0.5706], ["O", 0.9514, 0.0998, 0.4509], ["O", 0.3406, 0.1746, 0.5538], ["N", 0.3756, 0.954, 0.9879], ["O", 0.0882, 0.2257, 0.8089], ["B", 0.8108, 0.9078, 0.7861], ["B", 0.8948, 0.271, 0.8771], ["Si", 0.2249, 0.7286, 0.5429], ["Si", 0.6895, 0.1884, 0.5648], ["Si", 0.3798, 0.7726, 0.7343], ["B", 0.5301, 0.0064, 0.8935], ["O", 0.9834, 0.0609, 0.5988], ["O", 0.3119, 0.8706, 0.7604], ["O", 0.019, 0.7896, 0.9482], ["O", 0.5198, 0.5041, 0.4623], ["B", 0.6488, 0.4022, 0.7312], ["O", 0.2193, 0.5087, 0.6679], ["Si", 0.5979, 0.6941, 0.5627], ["N", 0.2896, 0.7412, 0.6196], ["Si", 0.0817, 0.0901, 0.5655], ["Si", 0.5697, 0.1214, 0.6428], ["O", 0.5496, 0.0076, 0.67]]}, "structure_after_r2scan": {"lattice_angstrom": [[11.361, 0.0, 0.0], [0.0, 11.361, 0.0], [0.0, 0.0, 33.953]], "sites_fractional": [["Ge", 0.9709, 0.9507, 0.4335], ["Ge", 0.3143, 0.3026, 0.4117], ["Ge", 0.0099, 0.476, 0.4214], ["Ge", 0.2412, 0.7703, 0.4151], ["Ge", 0.47, 0.9683, 0.4382], ["Ge", 0.7916, 0.2859, 0.4008], ["Ge", 0.4649, 0.47, 0.413], ["Ge", 0.7594, 0.7531, 0.4258], ["Ge", 0.1357, 0.369, 0.3752], ["Ge", 0.3917, 0.1163, 0.3827], ["Ge", 0.11, 0.8923, 0.3744], ["Ge", 0.3659, 0.629, 0.3761], ["Ge", 0.6209, 0.3819, 0.3723], ["Ge", 0.8804, 0.1125, 0.3719], ["Ge", 0.6133, 0.8727, 0.3842], ["Ge", 0.8868, 0.6256, 0.3826], ["Ge", 0.0047, 0.2495, 0.3341], ["Ge", 0.2531, 0.0104, 0.3367], ["Ge", 0.9989, 0.7505, 0.3353], ["Ge", 0.2479, 0.502, 0.3334], ["Ge", 0.4985, 0.2434, 0.3346], ["Ge", 0.7385, 0.9876, 0.336], ["Ge", 0.5013, 0.7518, 0.3365], ["Ge", 0.7609, 0.5083, 0.3358], ["Ge", 0.125, 0.125, 0.2928], ["Ge", 0.375, 0.375, 0.2928], ["Ge", 0.125, 0.625, 0.2928], ["Ge", 0.375, 0.875, 0.2928], ["Ge", 0.625, 0.125, 0.2928], ["Ge", 0.875, 0.375, 0.2928], ["Ge", 0.625, 0.625, 0.2928], ["Ge", 0.875, 0.875, 0.2928], ["Ge", 0.0, 0.0, 0.251], ["Ge", 0.25, 0.25, 0.251], ["Ge", 0.0, 0.5, 0.251], ["Ge", 0.25, 0.75, 0.251], ["Ge", 0.5, 0.0, 0.251], ["Ge", 0.75, 0.25, 0.251], ["Ge", 0.5, 0.5, 0.251], ["Ge", 0.75, 0.75, 0.251], ["Ge", 0.125, 0.375, 0.2091], ["Ge", 0.375, 0.125, 0.2091], ["Ge", 0.125, 0.875, 0.2091], ["Ge", 0.375, 0.625, 0.2091], ["Ge", 0.625, 0.375, 0.2091], ["Ge", 0.875, 0.125, 0.2091], ["Ge", 0.625, 0.875, 0.2091], ["Ge", 0.875, 0.625, 0.2091], ["Ge", 0.0, 0.25, 0.1673], ["Ge", 0.25, 0.0, 0.1673], ["Ge", 0.0, 0.75, 0.1673], ["Ge", 0.25, 0.5, 0.1673], ["Ge", 0.5, 0.25, 0.1673], ["Ge", 0.75, 0.0, 0.1673], ["Ge", 0.5, 0.75, 0.1673], ["Ge", 0.75, 0.5, 0.1673], ["Ge", 0.125, 0.125, 0.1255], ["Ge", 0.375, 0.375, 0.1255], ["Ge", 0.125, 0.625, 0.1255], ["Ge", 0.375, 0.875, 0.1255], ["Ge", 0.625, 0.125, 0.1255], ["Ge", 0.875, 0.375, 0.1255], ["Ge", 0.625, 0.625, 0.1255], ["Ge", 0.875, 0.875, 0.1255], ["Ge", 0.9982, 0.9946, 0.0825], ["Ge", 0.2406, 0.2609, 0.0893], ["Ge", 0.9937, 0.5012, 0.0825], ["Ge", 0.2494, 0.7474, 0.0863], ["Ge", 0.5031, 0.0024, 0.0842], ["Ge", 0.7514, 0.2459, 0.077], ["Ge", 0.5103, 0.4974, 0.0812], ["Ge", 0.7498, 0.7519, 0.081], ["Ge", 0.1195, 0.3689, 0.0441], ["Ge", 0.3684, 0.1404, 0.0531], ["Ge", 0.1233, 0.8613, 0.0432], ["Ge", 0.3772, 0.6297, 0.0451], ["Ge", 0.6184, 0.3697, 0.0308], ["Ge", 0.8829, 0.1081, 0.0338], ["Ge", 0.6158, 0.8736, 0.0385], ["Ge", 0.8794, 0.6298, 0.0372], ["Ge", 0.0491, 0.2107, 0.999], ["Ge", 0.2462, 0.0123, 0.0165], ["Ge", 0.0481, 0.7098, 0.9957], ["Ge", 0.2584, 0.4908, 0.0093], ["Ge", 0.445, 0.2574, 0.9993], ["Ge", 0.7509, 0.9727, 0.9919], ["Ge", 0.4403, 0.7973, 0.0032], ["Ge", 0.7587, 0.51, 0.9912], ["N", 0.7363, 0.3593, 0.7079], ["O", 0.5373, 0.249, 0.8589], ["N", 0.1668, 0.4141, 0.8001], ["O", 0.6401, 0.4898, 0.7552], ["Si", 0.8784, 0.3858, 0.7204], ["N", 0.7942, 0.3567, 0.6333], ["N", 0.4892, 0.1293, 0.965], ["N", 0.81, 0.5722, 0.6405], ["Si", 0.9636, 0.1822, 0.4854], ["O", 0.0961, 0.9311, 0.4645], ["O", 0.6131, 0.0913, 0.8059], ["N", 0.593, 0.5643, 0.5347], ["B", 0.1101, 0.5107, 0.7773], ["O", 0.6101, 0.0583, 0.8888], ["N", 0.2741, 0.6984, 0.7018], ["Si", 0.94, 0.8634, 0.8489], ["O", 0.0175, 0.5278, 0.6291], ["B", 0.4345, 0.866, 0.5426], ["O", 0.4413, 0.7382, 0.9548], ["B", 0.2135, 0.852, 0.7893], ["O", 0.8714, 0.4372, 0.9647], ["N", 0.858, 0.8541, 0.4478], ["O", 0.2871, 0.3181, 0.4628], ["B", 0.3831, 0.6697, 0.6094], ["B", 0.6806, 0.5663, 0.7814], ["O", 0.1296, 0.5753, 0.8563], ["N", 0.1847, 0.6986, 0.5905], ["Si", 0.4626, 0.9887, 0.7076], ["N", 0.7988, 0.8356, 0.9571], ["B", 0.608, 0.1527, 0.9495], ["O", 0.3678, 0.5515, 0.6071], ["Si", 0.2461, 0.5506, 0.7086], ["Si", 0.0556, 0.1201, 0.8453], ["B", 0.1165, 0.8241, 0.4814], ["O", 0.1954, 0.9119, 0.6768], ["B", 0.9045, 0.5329, 0.7873], ["O", 0.0727, 0.4943, 0.9262], ["Si", 0.3078, 0.4545, 0.635], ["Si", 0.6436, 0.3027, 0.8869], ["O", 0.9456, 0.681, 0.5827], ["N", 0.4037, 0.376, 0.6634], ["O", 0.474, 0.8103, 0.8153], ["O", 0.6826, 0.9228, 0.7717], ["B", 0.1574, 0.6097, 0.4788], ["B", 0.4293, 0.816, 0.924], ["N", 0.8748, 0.384, 0.4332], ["Si", 0.2365, 0.2807, 0.5656], ["O", 0.1076, 0.2236, 0.5725], ["N", 0.0103, 0.9848, 0.8266], ["O", 0.3389, 0.7931, 0.5382], ["N", 0.1628, 0.6024, 0.9803], ["B", 0.2094, 0.2438, 0.8743], ["Si", 0.7372, 0.6978, 0.8268], ["O", 0.1414, 0.5402, 0.7406], ["O", 0.9392, 0.4852, 0.6922], ["Si", 0.0545, 0.6585, 0.6132], ["O", 0.3343, 0.0516, 0.712], ["B", 0.8182, 0.3441, 0.5923], ["N", 0.5938, 0.0971, 0.5925], ["O", 0.6493, 0.1895, 0.6653], ["N", 0.4232, 0.9904, 0.5506], ["N", 0.4762, 0.9347, 0.9293], ["O", 0.3469, 0.3773, 0.9833], ["O", 0.2139, 0.3782, 0.5312], ["O", 0.9998, 0.0933, 0.5197], ["O", 0.1153, 0.2857, 0.7456], ["Si", 0.6313, 0.5492, 0.485], ["O", 0.2335, 0.3563, 0.8746], ["O", 0.2056, 0.6122, 0.5158], ["O", 0.4993, 0.5802, 0.9031], ["O", 0.3596, 0.4771, 0.7238], ["Si", 0.1951, 0.0313, 0.7027], ["O", 0.0321, 0.2771, 0.9526], ["O", 0.6259, 0.485, 0.6132], ["B", 0.5042, 0.7156, 0.7922], ["O", 0.8462, 0.2673, 0.4926], ["O", 0.7043, 0.0854, 0.9596], ["O", 0.4223, 0.1728, 0.6363], ["O", 0.1963, 0.0154, 0.5599], ["N", 0.8176, 0.2196, 0.5764], ["B", 0.3787, 0.2814, 0.6364], ["O", 0.0715, 0.271, 0.4776], ["B", 0.9224, 0.5248, 0.655], ["B", 0.5367, 0.0582, 0.5561], ["O", 0.3557, 0.8586, 0.4349], ["Si", 0.3805, 0.8658, 0.8458], ["Si", 0.0217, 0.9585, 0.7747], ["O", 0.7599, 0.248, 0.8671], ["O", 0.5255, 0.3497, 0.7221], ["O", 0.6908, 0.6643, 0.4641], ["O", 0.2685, 0.5742, 0.9197], ["B", 0.3113, 0.0578, 0.5539], ["Si", 0.2063, 0.7756, 0.6636], ["Si", 0.8236, 0.6068, 0.5906], ["Si", 0.0492, 0.1864, 0.7171], ["N", 0.7019, 0.6199, 0.9492], ["O", 0.5355, 0.045, 0.7441], ["O", 0.4591, 0.8468, 0.7114], ["B", 0.6105, 0.0176, 0.7732], ["N", 0.1802, 0.134, 0.8724], ["Si", 0.5481, 0.1081, 0.8468], ["O", 0.9438, 0.1625, 0.8716], ["Si", 0.7841, 0.2467, 0.6699], ["O", 0.6099, 0.1056, 0.5265], ["N", 0.44, 0.0012, 0.858], ["N", 0.0174, 0.5813, 0.7969], ["Si", 0.9735, 0.3948, 0.9344], ["N", 0.7956, 0.5785, 0.8014], ["B", 0.1653, 0.5597, 0.9396], ["O", 0.1423, 0.1501, 0.6814], ["B", 0.9143, 0.8333, 0.9325], ["B", 0.7336, 0.4719, 0.6341], ["B", 0.7434, 0.731, 0.9538], ["O", 0.9178, 0.3618, 0.8922], ["O", 0.7209, 0.7008, 0.5777], ["N", 0.9169, 0.2458, 0.7059], ["O", 0.1113, 0.8146, 0.5214], ["B", 0.8788, 0.1351, 0.605], ["O", 0.613, 0.321, 0.5549], ["O", 0.2467, 0.8604, 0.8281], ["N", 0.6157, 0.6658, 0.7985], ["N", 0.1499, 0.7215, 0.4573], ["O", 0.6279, 0.2616, 0.9326], ["O", 0.7075, 0.6705, 0.8739], ["O", 0.7244, 0.4371, 0.4832], ["O", 0.0997, 0.8372, 0.7773], ["B", 0.4314, 0.3985, 0.7037], ["O", 0.8536, 0.138, 0.6434], ["O", 0.9133, 0.8847, 0.8966], ["O", 0.6657, 0.443, 0.8901], ["O", 0.5456, 0.8145, 0.5372], ["N", 0.0848, 0.047, 0.74], ["O", 0.8847, 0.9337, 0.7634], ["Si", 0.2181, 0.4687, 0.8435], ["B", 0.8151, 0.367, 0.4723], ["B", 0.1199, 0.2999, 0.7853], ["O", 0.006, 0.736, 0.8502], ["B", 0.4448, 0.0068, 0.963], ["N", 0.1141, 0.4972, 0.4647], ["O", 0.4293, 0.6768, 0.7633], ["B", 0.0474, 0.634, 0.8341], ["O", 0.3423, 0.5442, 0.8482], ["Si", 0.3686, 0.6194, 0.8888], ["Si", 0.1721, 0.3679, 0.4859], ["N", 0.3809, 0.7739, 0.8873], ["N", 0.2916, 0.3304, 0.6082], ["O", 0.1571, 0.1048, 0.9854], ["O", 0.4915, 0.7101, 0.5989], ["O", 0.0719, 0.7346, 0.6537], ["O", 0.9067, 0.4306, 0.7649], ["N", 0.8092, 0.8327, 0.823], ["Si", 0.6514, 0.4548, 0.5656], ["Si", 0.6399, 0.5772, 0.9021], ["N", 0.805, 0.4608, 0.5682], ["O", 0.9398, 0.103, 0.4461], ["O", 0.3252, 0.1774, 0.5498], ["N", 0.3712, 0.943, 0.9912], ["O", 0.0699, 0.2151, 0.8089], ["B", 0.7922, 0.8979, 0.786], ["B", 0.8757, 0.2574, 0.8769], ["Si", 0.2116, 0.733, 0.5423], ["Si", 0.6742, 0.1906, 0.5617], ["Si", 0.3643, 0.7679, 0.7339], ["B", 0.5091, 0.9927, 0.8938], ["O", 0.967, 0.0567, 0.5929], ["O", 0.2962, 0.8637, 0.761], ["O", 0.0083, 0.7766, 0.9486], ["O", 0.5131, 0.5097, 0.4607], ["B", 0.6356, 0.3971, 0.7279], ["O", 0.2099, 0.5077, 0.6648], ["Si", 0.5857, 0.6971, 0.5621], ["N", 0.2767, 0.7419, 0.6189], ["Si", 0.0692, 0.0904, 0.5617], ["Si", 0.5545, 0.1171, 0.6403], ["O", 0.5258, 0.0004, 0.6657]]}, "definitions": "The barrier for holes is the channel's valence edge less the insulator's, and that for electrons is the insulator's conduction edge less the channel's. By our own rule, the glass's valence edge passes over one filled level for every 20 anions, which in oxides usually puts it 0.2 to 0.7 eV under the highest, and with nitrogen can put it further. Its conduction edge passes over up to as many empty levels that are spread over fewer than ten atoms.", "notes_on_the_results": {"why_null": "Most of this design's stacks have no gap, so charge can cross their interfaces and pin the line-up. The mean barriers are left null, as are those of each stack with no gap."}, "run_times": ["r²SCAN and HSE06 on the channel's crystal in our DFT code (8 atoms): 44 s on 16 vCPUs (Intel Xeon).", "melt, quench and vibrations of the glass with PET-MAD, 6 runs (126 atoms): 2,983 to 3,091 s each on 4 vCPUs (AMD EPYC).", "r²SCAN relaxation of the glass in our DFT code, 6 runs (126 atoms): 103 to 476 s each on 16 vCPUs (AMD EPYC).", "levels of the glass in our DFT code, once with HSE06 and twice with dielectric-dependent PBE0, 6 runs (126 atoms): 282 to 423 s each on 16 vCPUs (AMD EPYC, Intel Xeon).", "melt and quench of the insulator on the channel with PET-MAD, 10 runs (263 atoms): 707 to 1,778 s each on 16 vCPUs (AMD EPYC, Intel Xeon).", "r²SCAN relaxation of the stack in our DFT code, 10 runs (263 atoms): 306 to 1,184 s each on 16 vCPUs (AMD EPYC, Intel Xeon)."]}